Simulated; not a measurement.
{"material": "amorphous SiO₂/largely crystalline HfO₂ with an oxide layer of 50% Ca and 50% U", "family": "dipole layers between amorphous silica and largely crystalline hafnia", "design": {"dopant": "U", "codopant": "Ca", "share": 50}, "added_cations_1e14_per_cm2": {"Ca": 3.63, "U": 3.63}, "method": "Learned potentials made this structure. NEP89 quenched the two films, and PET-MAD relaxed them, and then, with every mass set to 25 u, melted the middle of the stack at 5000 K, held it at 3200 K for 4.5 ps, cooled it to 1400 K in 9 ps and then to 100 K, and relaxed it. r²SCAN at 500 eV (PAW, Γ point, dipole correction) then relaxed it for up to 12 steps, towards 0.12 eV/Å. Atoms tagged 0 stayed where the potentials put them, and those tagged 2 moved as one body. The undoped stacks' and crystalline oxides' values were calculated beforehand in the DFT code, with the same PAW files. A threshold shift is the vacuum step of a blank, which is the same stack with a layer of HfO₂, less this stack's.", "check_against_measurements": "This method missed its check: for six elements, differences between mean shifts were 0.32 V off, where 0.25 was allowed and predicting no change gives 0.44. That supports a large change's direction, and not its size. The other quantities are unchecked. No measured shift was compared for Ca. No measured shift was compared for U.", "limits": "There is no silicon channel, gate metal or fixed charge, and the layer was put at the interface by hand. The potentials have no explicit long-range electrostatics. PET-MAD's energies favour large dipoles more than r²SCAN's do, so it probably exaggerates differences between layers. The slab's free faces can set its gap. The melt's height is fixed by an assumed volume for each oxide, which the added thickness mostly repeats.", "note": "This is one small glass. Its step scatters from glass to glass by 0.6 to 1.2 V, depending on the layer, so only the mean of many is a prediction. A state's shares are as the DFT code divides it among the atoms, and another division would give other shares.", "zero_of_the_shifts": "The blank only adds HfO₂ to HfO₂, which should shift nothing, yet its vacuum step lies 0.26 ± 0.05 V from that of the stack with no layer, for an unknown cause. So the zero of these shifts is unsure by about that much, and those from the blank were mostly more negative than the measured ones.", "threshold_shift_of_all_cells_V": {"mean": -0.321, "standard_error": 0.074, "cells": 124, "mean_from_the_stack_with_no_layer": -0.041}, "r2SCAN": {"vacuum_step_hafnia_less_silica_eV": -0.753, "slab_gap_eV": 1.266, "highest_filled_state_shares": {"O": 0.93, "Si": 0.0, "Hf": 0.06, "Ca": 0.0, "U": 0.0}, "lowest_empty_state_shares": {"O": 0.1, "Si": 0.0, "Hf": 0.0, "Ca": 0.0, "U": 0.89}, "threshold_shift_V": -0.274, "largest_force_left_eV_per_angstrom": 0.063, "dopants": {"Ca": {"effective_coordination_number": 4.75, "oxygen_bond_angstrom": 2.36, "share_of_its_oxygens_on_Si": 0.4, "share_of_its_oxygens_on_Hf": 0.6}, "U": {"effective_coordination_number": 4.5, "oxygen_bond_angstrom": 2.003, "share_of_its_oxygens_on_Si": 0.37, "share_of_its_oxygens_on_Hf": 0.42}}, "Si_O_Si_bridges": 41, "oxygens_on_one_Si": 14, "O_O_bonds": 0}, "structure_from_the_learned_potentials": {"cell_angstrom": [10.5, 10.5, 29.0], "elements": "O Si O Si O O O O O O Si O Si O O O O Si O Si O O O Si O O Si O O O O Si Si Si O O Si O Si O O O O O O O Si Si Si O Si O Si Si O Si O O O O Si O Si Si O O O O O O Si O O Hf O O O O O O O Hf O O Hf O O Hf Hf Hf Hf O O O O O Hf O O O O O Hf O Hf Hf Hf O Hf O Hf Hf O O O Hf O Hf Hf O O O O Hf O O O O O O Hf O O Hf O O Hf O O Hf Hf O O O O O O O Ca Ca U Ca O O U O O O O O O U O U O Ca O O", "tags": "100011000101101101011011100110011111000111001110001001111000010000000100112112122211122211122211212112212121122112112112212212222112221121122211111111111111111111111111", "positions_angstrom": [[1.044, 3.238, 10.182], [8.499, 0.38, 6.28], [6.005, 5.307, 7.872], [9.253, 5.872, 6.815], [8.39, 1.79, 11.268], [7.018, 3.441, 9.597], [2.183, 1.842, 8.061], [8.112, 10.235, 7.723], [0.698, 2.908, 6.141], [6.506, 9.006, 9.284], [9.8, 2.844, 6.988], [8.075, 5.57, 10.361], [1.008, 1.927, 9.191], [5.594, 0.103, 7.254], [1.496, 9.186, 11.992], [10.15, 4.064, 12.248], [1.512, 9.627, 7.73], [7.249, 8.494, 10.608], [10.091, 1.973, 8.324], [9.191, 6.547, 9.695], [4.565, 4.095, 9.893], [7.318, 10.379, 5.268], [6.506, 0.975, 9.544], [4.975, 3.739, 11.456], [7.957, 2.75, 19.948], [7.854, 5.862, 5.983], [1.434, 7.113, 5.966], [1.18, 0.614, 10.19], [2.651, 8.705, 9.698], [1.994, 0.681, 5.7], [9.397, 4.352, 7.354], [2.224, 9.902, 10.738], [0.633, 4.589, 11.095], [2.809, 4.782, 13.216], [8.649, 7.385, 15.34], [7.46, 9.388, 11.962], [5.011, 2.874, 6.065], [5.503, 6.865, 5.765], [4.252, 7.87, 5.773], [8.803, 8.008, 10.315], [6.638, 6.053, 17.74], [3.851, 9.892, 15.274], [9.069, 6.907, 8.079], [4.816, 9.271, 5.057], [4.192, 7.327, 16.25], [1.257, 1.719, 16.76], [7.048, 2.099, 10.552], [2.5, 8.381, 8.121], [2.096, 2.129, 6.456], [8.59, 2.023, 6.258], [6.743, 2.074, 17.201], [5.71, 4.23, 5.484], [5.738, 3.947, 8.749], [7.09, 5.962, 11.596], [6.288, 7.27, 11.077], [0.608, 8.973, 13.331], [1.834, 4.302, 14.439], [1.685, 7.072, 7.586], [0.053, 6.23, 5.847], [9.991, 10.393, 5.974], [1.025, 9.971, 6.2], [5.722, 2.312, 11.55], [6.66, 10.376, 8.436], [6.28, 5.552, 6.272], [3.852, 8.416, 7.24], [5.303, 1.534, 5.183], [3.381, 3.003, 6.031], [5.571, 2.79, 7.61], [1.128, 8.597, 5.371], [1.436, 8.866, 14.711], [5.718, 0.02, 5.631], [2.946, 6.941, 5.28], [10.18, 0.899, 18.735], [8.134, 7.636, 17.324], [6.387, 9.329, 22.123], [8.261, 2.605, 16.952], [5.006, 8.118, 19.599], [6.385, 4.082, 22.124], [2.524, 9.668, 17.948], [8.138, 3.756, 23.935], [8.137, 9.007, 23.936], [4.635, 5.196, 22.418], [3.724, 3.552, 12.497], [4.201, 4.512, 16.279], [0.566, 5.904, 18.556], [9.886, 9.33, 22.12], [1.144, 1.314, 23.883], [8.136, 10.445, 22.41], [6.018, 2.02, 19.996], [8.041, 4.361, 18.414], [9.836, 9.333, 19.61], [9.889, 1.356, 21.929], [4.638, 1.314, 23.882], [2.884, 4.083, 22.125], [3.335, 2.282, 18.234], [8.126, 10.306, 20.327], [4.638, 10.444, 22.411], [9.988, 4.002, 18.894], [1.134, 3.754, 23.943], [1.162, 10.127, 20.271], [6.184, 8.104, 14.493], [6.386, 6.606, 21.933], [2.886, 7.86, 23.514], [7.757, 7.956, 19.37], [2.886, 2.607, 23.51], [2.523, 8.528, 16.326], [9.887, 2.61, 23.511], [3.55, 0.09, 11.336], [2.949, 3.864, 19.776], [1.132, 9.007, 23.937], [1.136, 5.194, 22.417], [9.905, 2.389, 20.05], [7.755, 5.296, 20.164], [2.889, 1.36, 21.923], [10.221, 7.624, 13.167], [1.834, 0.932, 18.638], [4.632, 3.754, 23.938], [6.1, 6.454, 19.747], [5.829, 9.945, 15.54], [9.89, 4.079, 22.124], [8.129, 1.317, 23.88], [9.24, 5.954, 17.601], [1.142, 6.566, 23.887], [1.135, 10.446, 22.41], [0.357, 7.629, 19.566], [2.891, 6.61, 21.93], [2.885, 9.334, 22.128], [9.886, 6.606, 21.933], [8.138, 6.566, 23.888], [1.931, 1.273, 13.209], [6.399, 9.538, 19.273], [6.385, 1.356, 21.924], [4.638, 9.004, 23.936], [6.387, 7.858, 23.515], [1.456, 2.463, 20.028], [4.496, 2.957, 20.574], [9.887, 7.862, 23.512], [4.47, 5.409, 20.164], [5.477, 0.323, 13.511], [6.384, 2.609, 23.508], [8.138, 5.196, 22.415], [4.637, 6.563, 23.892], [1.468, 5.231, 20.285], [1.604, 7.033, 17.238], [6.153, 3.29, 18.14], [6.016, 1.418, 15.955], [9.425, 9.153, 17.632], [5.011, 0.192, 20.245], [9.55, 0.694, 16.49], [9.9, 5.538, 13.916], [2.671, 3.25, 16.365], [10.242, 1.645, 12.219], [7.952, 6.425, 12.891], [6.66, 4.958, 14.923], [8.172, 8.506, 13.721], [6.006, 4.855, 11.996], [7.884, 10.044, 15.033], [3.874, 5.85, 13.795], [6.438, 8.954, 17.234], [9.968, 10.121, 13.465], [3.61, 2.156, 15.05], [5.366, 6.099, 15.412], [2.033, 4.466, 17.883], [3.712, 0.84, 13.344], [1.914, 5.251, 11.912], [2.672, 8.168, 20.004], [6.662, 0.864, 18.327], [0.09, 5.806, 10.111]]}, "structure_after_r2SCAN": {"cell_angstrom": [10.5, 10.5, 29.0], "elements": "O Si O Si O O O O O O Si O Si O O O O Si O Si O O O Si O O Si O O O O Si Si Si O O Si O Si O O O O O O O Si Si Si O Si O Si Si O Si O O O O Si O Si Si O O O O O O Si O O Hf O O O O O O O Hf O O Hf O O Hf Hf Hf Hf O O O O O Hf O O O O O Hf O Hf Hf Hf O Hf O Hf Hf O O O Hf O Hf Hf O O O O Hf O O O O O O Hf O O Hf O O Hf O O Hf Hf O O O O O O O Ca Ca U Ca O O U O O O O O O U O U O Ca O O", "tags": "100011000101101101011011100110011111000111001110001001111000010000000100112112122211122211122211212112212121122112112112212212222112221121122211111111111111111111111111", "positions_angstrom": [[1.03, 3.256, 10.166], [8.499, 0.38, 6.28], [6.005, 5.307, 7.872], [9.253, 5.872, 6.815], [8.273, 1.862, 11.406], [6.994, 3.413, 9.607], [2.183, 1.842, 8.061], [8.112, 10.235, 7.723], [0.698, 2.908, 6.141], [6.446, 8.96, 9.188], [9.8, 2.844, 6.988], [8.09, 5.544, 10.331], [1.007, 1.94, 9.177], [5.594, 0.103, 7.254], [1.662, 9.267, 12.008], [10.179, 4.159, 12.208], [1.512, 9.627, 7.73], [7.161, 8.457, 10.523], [10.091, 1.973, 8.324], [9.178, 6.558, 9.68], [4.56, 4.174, 9.872], [7.318, 10.379, 5.268], [6.534, 0.925, 9.591], [4.954, 3.81, 11.431], [7.91, 3.03, 19.712], [7.854, 5.862, 5.983], [1.434, 7.113, 5.966], [1.149, 0.62, 10.16], [2.659, 8.713, 9.691], [1.994, 0.681, 5.7], [9.397, 4.352, 7.354], [2.262, 9.96, 10.679], [0.648, 4.656, 11.037], [2.806, 4.957, 13.112], [8.718, 7.642, 15.173], [7.301, 9.413, 11.841], [5.011, 2.874, 6.065], [5.503, 6.865, 5.765], [4.252, 7.87, 5.773], [8.74, 8.007, 10.307], [6.553, 6.342, 17.509], [3.834, 10.032, 15.04], [9.069, 6.907, 8.079], [4.816, 9.271, 5.057], [4.11, 7.516, 16.139], [1.196, 1.955, 16.604], [6.976, 2.095, 10.593], [2.5, 8.381, 8.121], [2.096, 2.129, 6.456], [8.59, 2.023, 6.258], [6.711, 2.329, 16.973], [5.71, 4.23, 5.484], [5.738, 3.947, 8.749], [7.103, 5.959, 11.555], [6.241, 7.205, 10.983], [0.595, 9.09, 13.208], [1.798, 4.503, 14.322], [1.685, 7.072, 7.586], [0.053, 6.23, 5.847], [9.991, 10.393, 5.974], [1.025, 9.971, 6.2], [5.593, 2.333, 11.498], [6.66, 10.376, 8.436], [6.28, 5.552, 6.272], [3.852, 8.416, 7.24], [5.303, 1.534, 5.183], [3.381, 3.003, 6.031], [5.571, 2.79, 7.61], [1.128, 8.597, 5.371], [1.264, 9.233, 14.665], [5.718, 0.02, 5.631], [2.946, 6.941, 5.28], [10.139, 1.166, 18.567], [8.084, 7.933, 17.145], [6.327, 9.632, 21.898], [8.232, 2.857, 16.729], [4.952, 8.408, 19.404], [6.324, 4.386, 21.899], [2.445, 9.906, 17.748], [8.077, 4.06, 23.71], [8.076, 9.311, 23.711], [4.574, 5.5, 22.193], [3.707, 3.682, 12.475], [4.207, 4.657, 16.072], [0.496, 6.167, 18.32], [9.825, 9.634, 21.894], [1.083, 1.617, 23.658], [8.075, 10.748, 22.184], [5.96, 2.323, 19.773], [7.979, 4.637, 18.182], [9.781, 9.607, 19.425], [9.828, 1.659, 21.703], [4.577, 1.617, 23.657], [2.823, 4.387, 21.9], [3.295, 2.52, 18.025], [8.061, 10.583, 20.106], [4.577, 10.747, 22.185], [9.939, 4.279, 18.637], [1.074, 4.057, 23.718], [1.123, 10.377, 20.066], [6.184, 8.249, 14.374], [6.326, 6.91, 21.708], [2.825, 8.163, 23.289], [7.699, 8.226, 19.162], [2.825, 2.91, 23.285], [2.454, 8.76, 16.154], [9.826, 2.913, 23.286], [3.582, 0.233, 11.175], [2.888, 4.16, 19.586], [1.071, 9.31, 23.712], [1.076, 5.498, 22.192], [9.854, 2.701, 19.84], [7.689, 5.571, 19.92], [2.828, 1.664, 21.697], [10.307, 7.688, 13.07], [1.781, 1.174, 18.486], [4.571, 4.058, 23.713], [6.034, 6.741, 19.54], [5.826, 10.151, 15.342], [9.829, 4.382, 21.898], [8.069, 1.62, 23.655], [9.158, 6.226, 17.374], [1.082, 6.87, 23.661], [1.074, 10.75, 22.184], [0.292, 7.901, 19.3], [2.83, 6.913, 21.705], [2.824, 9.638, 21.903], [9.825, 6.909, 21.708], [8.078, 6.869, 23.663], [1.916, 1.403, 13.04], [6.335, 9.833, 19.09], [6.324, 1.66, 21.699], [4.577, 9.307, 23.711], [6.327, 8.161, 23.29], [1.403, 2.741, 19.815], [4.447, 3.263, 20.357], [9.826, 8.166, 23.287], [4.392, 5.717, 19.941], [5.451, 0.474, 13.343], [6.324, 2.912, 23.283], [8.078, 5.499, 22.19], [4.576, 6.867, 23.667], [1.402, 5.533, 20.057], [1.469, 7.251, 16.928], [6.106, 3.56, 17.881], [6.024, 1.624, 15.723], [9.352, 9.451, 17.447], [4.947, 0.505, 20.015], [9.514, 0.94, 16.327], [9.912, 5.658, 13.874], [2.627, 3.446, 16.204], [10.232, 1.778, 12.106], [7.974, 6.505, 12.81], [6.652, 5.198, 14.869], [8.169, 8.631, 13.546], [6.062, 4.83, 12.002], [7.876, 10.202, 14.816], [3.856, 6.051, 13.657], [6.387, 9.22, 17.052], [9.888, 10.175, 13.114], [3.544, 2.278, 14.937], [5.315, 6.304, 15.325], [2.023, 4.745, 17.674], [3.694, 0.993, 13.188], [1.942, 5.352, 11.776], [2.63, 8.407, 19.831], [6.611, 1.141, 18.114], [0.096, 5.849, 10.046]]}, "run_times": ["melt and quench of 2 cells with the learned potential PET-MAD, 64 runs (168 atoms): 3,967 to 7,503 s each on 4 vCPUs (AMD EPYC).", "r²SCAN relaxation, 128 runs (168 atoms): 435 to 2,648 s each on 16 vCPUs (AMD EPYC, Intel Xeon).", "HSE06 single point, 4 runs (168 atoms): 721 to 2,052 s each on 16 vCPUs (AMD EPYC, Intel Xeon)."]}